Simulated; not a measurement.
{"formula": "K2Hg2HfI6", "space_group": "C2/m", "property": "Bader charges", "method": {"name": "r²SCAN+rVV10, with Bader's analysis of the density", "program": "our DFT code", "known_error": "In our tests on over 100 crystals, our DFT code's and VASP's mean charges of an element differed by 0.01 e in the median, and by about 0.3 e at most, in perchlorates, where our DFT code's match a calculation with all the electrons."}, "notes": ["A Bader charge is not an oxidation state: in a salt it's usually smaller, and in an alloy it also counts how the atoms share the space.", "Our own script averages the atoms' charges, and gives any maximum of the density on a bond between two like atoms of a non-metal or metalloid to those atoms.", "The values leave out spin–orbit coupling.", "The remaining notes are on the crystal's structure and ground state.", "The gap of a halide in r²SCAN+rVV10 is typically 25 to 35% too narrow, by our tests.", "With spin–orbit coupling a gap in r²SCAN+rVV10 is usually too narrow, so it needn't be nearer the real one than the gap without."], "caution": "The crystal's structure or ground state is in some doubt; see the notes after the results.", "values": {"mean_charges_e": {"K": 0.84, "Hg": -0.04, "Hf": 2.08, "I": -0.61}, "mean_basin_volumes_Å3": {"K": 23.6, "Hg": 43.6, "Hf": 14.2, "I": 50.1}}, "structure": {"cell": {"a": 7.764, "b": 15.712, "c": 8.524, "beta": 118.47}, "sites": [["K", "4g", 0, 0.319, 0], ["Hg", "4h", 0, 0.1842, 0.5], ["Hf", "2a", 0, 0, 0], ["I", "4i", 0.2024, 0, 0.7958], ["I", "8j", 0.2552, 0.1279, 0.2331]], "relaxed_in": "r²SCAN+rVV10", "starting_structure": "a calculated one from the Alexandria database"}, "ground_state": {"method": "r²SCAN+rVV10", "program": "our DFT code", "energy_above_hull_meV_per_atom": 115, "magnetic_order": "none"}, "notes_on_the_results": {"notes": ["The remaining notes are on the crystal's structure and ground state.", "The crystal's strongest bonds, judged by their lengths, formed layers before its relaxation, and now form a three-dimensional network."]}, "run_times": {"this_property": ["Our DFT code, r²SCAN+rVV10 single point with Bader charges (11 atoms, 108 k-points): 29 s on 16 vCPUs (Intel Xeon)."]}}